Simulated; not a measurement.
{"formula": "Ca4BiPO", "space_group": "I4mm", "property": "surface energy and band edges", "of": {"face": "(1 0 1)", "terminations": ["half a plane of CaO, with Ca at 0.90 Å beneath it as cut", "half a plane of CaO, with Ca at 0.65 Å beneath it as cut"]}, "method": {"name": "r²SCAN on a slab", "program": "dft"}, "notes": ["The cut leaves half of one plane on each side, and a face that ends in a whole plane can have very different values.", "The slab's two sides differ, so its energy and stress are their means, and any pair of numbers is in the order of the terminations.", "The slab is bare and stoichiometric. A learned potential (PET-OMat) chose its cut.", "The values leave out spin–orbit coupling.", "The remaining notes are on the crystal's structure and ground state.", "Without spin–orbit coupling, the gap in r²SCAN of a compound of Pb, Bi or Po can be far wider than the real one, as it is in PbTe and Bi₂Te₃.", "With spin–orbit coupling a gap in r²SCAN is usually too narrow, so it needn't be nearer the real one than the gap without."], "caution": "Some of these results are doubtful; see the notes after them.", "values": {"mean_surface_energy_J_per_m2": null, "ionisation_energy_eV": null, "electron_affinity_eV": null}, "structure": {"cell": {"a": 4.585, "c": 16.238}, "sites": [["Ca", "2a", 0, 0, 0], ["Ca", "2a", 0, 0, 0.3528], ["Ca", "4b", 0, 0.5, 0.1549], ["Bi", "2a", 0, 0, 0.8031], ["P", "2a", 0, 0, 0.5308], ["O", "2a", 0, 0, 0.1409]], "relaxed_in": "r²SCAN", "starting_structure": "a calculated one from the Open Quantum Materials Database", "slab": {"atoms": 84, "thickness_A": 26.5, "surface_cell": {"a": 4.59, "b": 16.87, "gamma": 90.0}}}, "ground_state": {"method": "r²SCAN", "program": "dft", "energy_above_hull_meV_per_atom": 7, "magnetic_order": "none"}, "notes_on_the_results": {"notes": ["As cut, the slab has an electric field inside, from a polar cut or from charge that passes between its sides, and it wasn't relaxed. Another termination of this face needn't have one. Such a field tilts a slab's levels, and makes its energy depend on its thickness. So its figures are unreliable, and none is given as a value.", "The cut breaks 7.8 Ca–Bi (3.32 to 3.34 Å), 7.8 Ca–P (3.05 to 3.28 Å) and 3.9 Ca–O (2.29 to 2.30 Å) bonds per nm², for the two new faces together."], "on_the_method": {"known_error": "None applies, since it gives no value."}}, "run_times": {"this_property": ["The learned potential PET-OMat, first guess at the structure, which DFT may not use (7 atoms): 7 s on 4 vCPUs (AMD EPYC).", "The learned potential PET-OMat, screening and relaxations of candidate slabs, 6 runs (at most 128 atoms): from 41 s (1 face) to 3.0 min (13 faces) on 16 vCPUs, summing to 7.0 min.", "r²SCAN single point, 15 runs: from 11 s (7 atoms, 75 k-points) to 4.2 min (7 atoms, 1,386 k-points) on 4 vCPUs (Intel Xeon), summing to 19 min.", "r²SCAN single point, 26 runs: from 17 s (42 atoms, 12 k-points, cell with vacuum) to 8.9 min (84 atoms, 30 k-points, cell with vacuum) on 16 vCPUs, summing to 56 min.", "r²SCAN relaxation in a fixed cell, 7 runs (cell with vacuum): from 27 s (28 atoms, 6 k-points, 5 steps) to 3.3 min (56 atoms, 24 k-points, 6 steps) on 16 vCPUs, summing to 8.1 min.", "r²SCAN single point with band energies, 2 runs (12 k-points, cell with vacuum): 39 s (42 atoms, bands at 20 k-points) and 6.7 min (84 atoms, bands at 14 k-points) on 16 vCPUs.", "r²SCAN single point with band energies, 2 runs (7 atoms, bands at 1 k-point): 8 s (75 k-points) and 18 s (147 k-points) on 4 vCPUs (Intel Xeon).", "HSE06 single point with band energies (7 atoms, 147 k-points, bands at 2 k-points): 16 s on 16 vCPUs (Intel Xeon).", "HSE06 single point, 3 runs (cell with vacuum): from 18 s (28 atoms, 4 k-points) to 3.8 min (56 atoms, 4 k-points) on 16 vCPUs, summing to 7.5 min.", "Together these used 24 vCPU-hours.", "These runs were for 10 cuts of its faces together."]}}